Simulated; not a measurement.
{"formula": "CoNiP", "space_group": "F-43m", "property": "magnetocrystalline anisotropy and orbital moments", "method": {"name": "r²SCAN with spin–orbit coupling, in the projected form, by second variation, summed by tetrahedra", "program": "dft", "known_error": "On 20 ferromagnetic metals in our tests, given their measured structures and orders, it had the measured easy direction for 16 and the anisotropy constant within a factor of two for 10, but another order can reverse its sign. r²SCAN has no unique form for spins that can tilt. On 60 random magnets with small cells, in the DFT code but with smearing, older PAW data and coarser k-meshes, the spin–orbit part in its multicollinear form, which we trust less, differed from the projected form's by a median of 21%, and had the other sign for 6. In the projected form, second variation came within 10% of self-consistent runs for 56 of the 58 of those that had both."}, "notes": ["The anisotropy is for 0 K, and includes the dipolar energy. We haven't tested the orbital moments against measurements.", "The remaining notes are on the crystal's structure and ground state.", "r²SCAN can give a metal moments that are too large, or that the real one lacks, and can choose the wrong order."], "values": {"anisotropy_constant_MJ_per_m3": -0.52, "anisotropy_energy_meV_per_magnetic_atom": -0.11, "easy_plane_at_right_angles_to": "c", "direction_is_clear_of_the_k_point_error": true, "orbital_moments_μB": {"spins along c": {"Co": 0.024, "Ni": 0.005}, "spins along a": {"Co": 0.027, "Ni": 0.0}}}, "structure": {"cell": {"a": 5.162}, "sites": [["Co", "4a", 0, 0, 0], ["Ni", "4b", 0.5, 0.5, 0.5], ["P", "4c", 0.25, 0.25, 0.25]], "relaxed_in": "r²SCAN", "starting_structure": "a calculated one from the Alexandria database"}, "ground_state": {"method": "r²SCAN", "program": "dft", "energy_above_hull_meV_per_atom": 0, "magnetic_order": "antiferromagnetic"}, "notes_on_the_results": {"notes": ["In the calculated order, spins are opposed in 2/3 of the Co–Co pairs at 3.65 Å and in none at 5.16 Å. The real crystal's pattern can be another.", "Spin–orbit coupling is added to the collinear state by second variation. In r²SCAN the spin moments within atomic spheres are Co ±0.78, Ni ±0.07 μB.", "The spins lie in the plane at right angles to c. Along c they cost 0.112 meV per magnetic atom more, so K = −0.52 MJ/m³, to within about 0.05 from the k-points and how they are summed. The order has less symmetry than the crystal, and this is for the domain whose spins are reversed by the shortest step along [011] and kept by that along [110].", "In meV per magnetic atom, the energy along a less that along c is made of −0.103 from spin–orbit coupling in second variation with smearing, −0.006 from removing the smearing and −0.003 from the dipolar fields between the atoms (without a sample's shape). Half the change in each element's spin–orbit energy is Co −0.059, Ni −0.049, P +0.008. That splits what two elements cause together equally between them, and would add up to the first part if second order were exact.", "Orbital moments are means over a site's atoms, projected on orthogonalised (Löwdin) atomic orbitals, in second variation, and positive where parallel to the atom's spin.", "The dipolar part is summed over the spin density of the run without spin–orbit coupling. It leaves out each atom's field on itself, taking an atom to be all the points that lie nearest to it.", "In its projected form, r²SCAN sees the spin density only along the direction that is being tested, so a tilt of the spins away from that direction has no exchange field.", "The finest k-mesh has 4,000 points. The directions' energies are summed on it by tetrahedra, which have no smearing but converge more slowly with the k-mesh. The density, the spin and orbital moments and the elements' shares have a Gaussian smearing of 0.1 eV. The PAW data and the cutoff, of 561 eV, are the defaults of the DFT code."]}, "run_times": {"this_property": ["r²SCAN single point (6 atoms, 500 k-points, spin-polarised): 12 s on 4 vCPUs (Intel Xeon).", "NumPy and SciPy, dipolar sum over the spin density: 2 s on 4 vCPUs (Intel Xeon).", "r²SCAN single point with force-theorem magnetic anisotropy, continued from the converged state (6 atoms, 500 k-points, 4,000-point k-mesh for the non-self-consistent bands, spin-polarised): 1.8 min on 4 vCPUs (Intel Xeon).", "Together these used 7.9 vCPU-minutes."]}}